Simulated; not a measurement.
{"formula": "ScGaO3", "space_group": "P6_3cm", "property": "Pockels effect", "method": {"name": "r²SCAN perturbation theory for χ⁽²⁾, the Raman tensors, the Born charges and the vibrations at Γ, in a clamped cell at 0 K and at low optical frequency", "program": "The DFT code, with our own scripts for combining those by Veithen, Gonze and Ghosez's formula", "known_error": "In our tests on ten bulk crystals with gaps over 1.5 eV in r²SCAN, a main entry was typically 16% from the measured one and 0.6 to 1.3 times it, but three or four times off against films of AlN and GaN, and other entries were rougher."}, "notes": ["r is in Voigt's notation, with x along a and z along c. Symmetry gives the entries that aren't listed, and all change sign in the inverted crystal.", "Each largest value is over all polarisations of the light and directions of the field. The field's sense, which isn't given, is the one that makes r positive, and its parts' signs follow that.", "A field E changes the refractive index n by −n³rE/2.", "The remaining notes are on the crystal's structure and ground state.", "The gap in r²SCAN is typically 20 to 30% too narrow, by our tests."], "structure": {"cell": {"a": 5.719, "c": 11.507}, "sites": [["Sc", "2a", 0, 0, 0], ["Sc", "4b", "1/3", "2/3", 0.0386], ["Ga", "6c", 0.3339, 0, 0.2731], ["O", "2a", 0, 0, 0.2988], ["O", "4b", "1/3", "2/3", 0.2519], ["O", "6c", 0.306, 0, 0.106], ["O", "6c", 0.3611, 0, 0.438]], "relaxed_in": "r²SCAN", "starting_structure": "a calculated one from the Materials Project"}, "values": {"largest_r_pm_per_V": 1.41, "largest_n3r_pm_per_V": 11.8, "largest_n3r_over_the_permittivity_along_the_field_pm_per_V": 0.76, "of_the_largest_r": {"light_polarised": "along c", "field": "along c", "electrons_part_pm_per_V": 0.28, "ions_part_pm_per_V": 1.12, "clamped_permittivity_along_the_field": 15.5, "vibrations_that_give_most": [{"frequency_cm-1": 200, "part_pm_per_V": 1.25, "kinetic_energy": "70% on Sc and 30% on O"}, {"frequency_cm-1": 247, "part_pm_per_V": 0.68, "kinetic_energy": "67% on O and 33% on Sc"}, {"frequency_cm-1": 306, "part_pm_per_V": -0.61, "kinetic_energy": "64% on O and 32% on Sc"}]}, "r_pm_per_V": {"r33": -1.41, "r51": 0.61, "r13": 0.1}, "electrons_parts_pm_per_V": {"r33": -0.28, "r51": 0.14, "r13": 0.14}, "ions_parts_pm_per_V": {"r33": -1.12, "r51": 0.47, "r13": -0.03}, "refractive_indices_for_light_polarised": {"across c": 2.046, "along c": 2.031}}, "ground_state": {"method": "r²SCAN", "program": "dft", "energy_above_hull_meV_per_atom": 0, "magnetic_order": "none"}, "notes_on_the_results": {"notes": ["The electrons' response keeps r²SCAN's own gap, which is about 4.0 eV on its k-mesh, though a mesh can miss the band edges. The cell is clamped, as above its acoustic resonances, so the part that a piezoelectric strain adds is left out.", "The product n³r is largest for about the same light and field as r.", "The ratio of n³r to the clamped permittivity along the field is largest for about the same light and field as r."]}, "run_times": {"this_property": ["r²SCAN DFPT Raman tensors and χ⁽²⁾ with their ground state (30 atoms, 18 k-points, 32-point k-mesh for the density and further k-points of its own for the field's response): 96 s on 16 vCPUs (AMD EPYC).", "r²SCAN DFPT Γ-point phonons, permittivity and Born charges with their ground state (30 atoms, 32 k-points, further k-points of its own for the field's response): 2.0 min on 16 vCPUs (AMD EPYC).", "Together these used 58 vCPU-minutes."]}}